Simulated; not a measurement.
{"formula": "LaCuZnGe2", "space_group": "I-4m2", "property": "optical response and colour of a metal", "method": {"name": "r²SCAN", "program": "dft", "known_error": "In our tests on 21 metals, its reflectance near 633 nm missed the measured one by 4 percentage points in the median, but by 19 to 28 in copper, TiN and AuAl₂, and in an earlier test by 38 in VN."}, "notes": ["The spectrum is that of independent particles, without local fields or spin–orbit coupling. The free electrons' damping isn't calculated, but taken as 0.1 eV. The transitions between bands are smeared by 0.1 eV, and their lifetimes, which would smooth peaks and dips, are left out.", "A reflectance is a flat surface's at normal incidence, and the colour is that of its mirror reflection in daylight. They and ε are means over polarisations. The film is free-standing and has that mean ε, and the sunlight is AM1.5G. The sphere is far smaller than the wavelength, and a value for a range is a mean over photon energy. The dip is the lowest clear local minimum from 390 to 750 nm, and its place is only rough.", "r²SCAN puts the filled d bands of Cu too high, so any transitions from them begin too low, in a true metal by some tenths of an eV. r²SCAN misplaces the f levels of La, so the transitions from or to them are unreliable.", "The lowest plasmon is taken as the first energy at which ε₁ rises through zero with an ε₂ under 2, or under 5 if that zero is sharp. The strongest peak of energy loss can lie far higher. Over 8 eV ε₁ often grazes zero, so the plasmon can be many eV wide, and another zero could have counted. Its energy hasn't been tested against measurement."], "structure": {"cell": {"a": 4.273, "c": 10.296}, "sites": [["La", "2a", 0, 0, 0], ["Cu", "2c", 0, 0.5, 0.25], ["Zn", "2d", 0, 0.5, 0.75], ["Ge", "4e", 0, 0, 0.3779]], "relaxed_in": "r²SCAN", "starting_structure": "a calculated one from the Alexandria database"}, "values": {"unscreened_plasma_energy_of_free_electrons_eV": 3.7, "polarisation_of_plasmon_and_onset": "none, as they are those of the mean ε", "lowest_plasmon_eV": 14.54, "interband_onset_eV": null, "reflectance_percent": {"450 nm": 55, "550 nm": 52, "633 nm": 52, "650 nm": 52}, "permittivity_at_633_nm": {"ε1": 4.2, "ε2": 21}, "dip_in_reflectance": {"wavelength_nm": 560, "reflectance_percent": 51}, "interband_ε2": {"0.5 eV": 24, "0.75 eV": 25, "1 eV": 31, "1.25 eV": 29, "1.5 eV": 24, "2 eV": 21, "3 eV": 16, "5 eV": 9.6}, "colour_CIELAB": {"L*": 77, "a*": 0, "b*": -2, "C*": 2}, "sunlight_absorbed_by_an_opaque_piece_percent": 45, "daylight_through_a_10_nm_film_percent": 21, "width_of_hyperbolic_range_eV": 0.0, "absorption_of_a_small_sphere_in_water_um2_per_um3": {"400 to 700 nm": 13, "700 to 1350 nm": 5.0}, "mean_interband_ε2_from_800_to_2500_nm": 27}, "ground_state": {"method": "r²SCAN", "program": "dft", "energy_above_hull_meV_per_atom": 13, "magnetic_order": "none"}, "notes_on_the_results": {"notes": ["The mean ε₁ first rises through zero at 0.72 eV, but with an ε₂ of 28 that is too damped to count as a plasmon. The lowest zero that is sharp, or has little loss, is the plasmon at 14.54 eV.", "Up to 8 eV, the mean ε₂ of the transitions between bands has a local peak of 31 at 1.1 eV. It is already over 1 at 0.3 eV, the lowest energy that is looked at, so no onset is given. A clear window, in which it stays under 1 just above the plasmon, is looked for only where the plasmon lies under 5 eV.", "At 633 nm, by axis, ε is 7.1 + 20i across c and −1.6 + 24i along c. Depending on the polarisation, it reflects 50% across c and 58% along c, a contrast of 8 points.", "The absorption of a small sphere of it in water has no strong, clear peak between 0.5 and 5 eV, but rises to 53 μm² per μm³ by 5 eV. The sphere's plasmon needs ε₁ near −3.5 and a small ε₂.", "From 1.40 eV to 2.67 eV, ε₁ is negative for one polarisation and positive for another, and that is the widest of several such stretches. But to count as hyperbolic it has to be larger in size than ε₂ in both, and no such range is 0.05 eV wide. Within that stretch it comes nearest at 2.50 eV, where ε is 5.0 + 23i across c and −4.0 + 19i along c."]}, "run_times": {"this_property": ["r²SCAN single point with independent-particle optics (5 atoms, 600 k-points, 76 bands, k·p interpolation between the k-points): 46 s on 4 vCPUs (AMD EPYC)."]}}